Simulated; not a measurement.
{"material": "amorphous Sn₁₅Ge₁₂Se₇₃", "nominal_atomic_percent": {"Ge": 12.0, "Se": 73.0, "Sn": 15.0}, "how_its_cells_were_made": "A learned potential (a NEP) cooled 6 melts of about 100 atoms (starting temperature 1200 K) at 0.7 K/ps, under 0.3 GPa, and another, PET-MAD, annealed them. VASP, in r²SCAN+rVV10 without spin, then relaxed each glass's atoms and volume at 0 K. The melts were cooled under a load, which was chosen to bring six trial glasses near their measured densities. So fast a quench leaves more disorder than a real glass has, and the composition may really crystallise or unmix.", "cell": "Number 4 of 6. One cell's values scatter about the glass's.", "atoms_in_the_cell": {"Ge": 12, "Se": 73, "Sn": 15}, "structure": {"method": "A learned potential's quench, last relaxed in r²SCAN+rVV10 by our DFT code.", "cubic_cell_side_angstrom": 14.492, "positions_angstrom": {"Ge": [[1.85, 2.58, 2.18], [0.23, 2.34, 13.3], [3.89, 13.49, 6.04], [10.23, 1.69, 2.91], [0.38, 8.76, 11.06], [6.93, 14.12, 11.91], [7.75, 9.18, 0.59], [0.46, 8.85, 0.26], [13.37, 3.18, 4.04], [4.05, 9.06, 1.03], [11.46, 5.18, 8.71], [5.54, 6.48, 8.93]], "Se": [[9.07, 13.42, 12.78], [0.51, 11.15, 14.27], [0.71, 10.53, 4.93], [4.54, 11.06, 14.34], [11.11, 6.1, 10.92], [7.1, 0.97, 10.03], [12.76, 3.03, 14.35], [4.6, 11.31, 6.59], [6.14, 11.94, 11.26], [8.55, 10.16, 7.28], [10.87, 7.47, 0.03], [8.18, 9.5, 12.85], [5.61, 0.64, 6.58], [7.72, 11.44, 1.47], [12.97, 13.76, 13.11], [10.71, 6.59, 5.29], [0.13, 1.35, 3.27], [13.7, 7.84, 12.96], [4.3, 12.56, 9.94], [1.12, 4.44, 12.41], [12.37, 6.62, 6.96], [3.16, 9.25, 3.23], [8.23, 12.93, 5.06], [5.93, 7.66, 0.98], [2.67, 6.97, 6.85], [6.49, 3.68, 0.79], [12.4, 2.71, 6.11], [7.08, 8.94, 4.44], [4.51, 8.18, 7.64], [4.01, 2.37, 3.28], [5.91, 4.58, 7.52], [11.46, 3.79, 2.73], [3.32, 2.13, 10.48], [13.89, 9.86, 6.72], [10.68, 2.16, 11.19], [4.33, 5.94, 10.85], [11.09, 10.38, 4.55], [8.29, 5.19, 0.21], [2.2, 3.1, 6.59], [8.51, 2.53, 4.37], [13.78, 8.46, 2.24], [5.55, 0.63, 13.5], [2.45, 7.61, 0.06], [14.26, 0.67, 11.67], [2.6, 13.27, 11.43], [0.3, 5.1, 4.14], [0.66, 10.87, 8.5], [0.24, 7.01, 9.48], [4.67, 4.61, 3.48], [7.63, 5.77, 12.55], [11.26, 11.61, 0.43], [7.67, 3.74, 11.41], [14.23, 12.27, 3.64], [13.1, 13.52, 8.9], [13.68, 10.66, 10.31], [9.52, 8.12, 1.83], [7.49, 7.57, 9.77], [9.61, 0.59, 7.44], [5.34, 12.76, 2.91], [9.24, 1.26, 0.78], [1.15, 4.84, 1.96], [8.79, 7.89, 7.81], [13.31, 3.68, 9.14], [3.24, 13.57, 3.77], [9.7, 12.51, 10.56], [9.45, 4.22, 8.03], [2.69, 9.11, 11.18], [11.52, 14.35, 3.57], [2.07, 1.52, 0.06], [13.17, 13.71, 6.59], [10.52, 11.26, 8.09], [4.64, 4.45, 14.13], [2.16, 13.97, 7.58]], "Sn": [[2.56, 11.09, 12.75], [10.89, 9.66, 12.95], [7.59, 13.33, 8.46], [2.27, 4.71, 9.58], [12.54, 10.73, 2.39], [8.69, 10.81, 3.74], [3.66, 1.54, 8.0], [5.34, 2.88, 12.15], [5.11, 10.55, 4.2], [3.9, 4.89, 5.93], [13.55, 5.33, 11.09], [10.7, 13.11, 5.95], [10.89, 0.17, 9.63], [11.14, 1.09, 13.49], [10.28, 4.03, 5.52]]}}, "density": {"method": "The volume that VASP's r²SCAN+rVV10 gave after the learned potential's quench.", "known_error": "It was about 4% under the measured density in 32 chalcogenide glasses and films.", "g_per_cm3": 4.59}, "thermal_conductivity": {"method": "Calculated by the harmonic theory of Allen and Feldman, in r²SCAN+rVV10 without spin, by our plane-wave PAW DFT code. That relaxed the cell's atoms again at its volume, to 0.003 eV/Å, and found its force constants by perturbation theory, at 300 eV and Γ. They were interpolated to 4×4×4 wavevectors, with the long-ranged forces of the Born charges. A mode's diffusivity sums its couplings to the others by the heat flux, and we gave that sum's delta function a Gaussian's standard deviation of 0.37 meV, which is four spacings of the lower half of the modes. The modes have Bose–Einstein statistics, and the structure is frozen at every temperature. Anharmonicity, the long free paths of sound waves, any electrons' heat and a film's interfaces are left out.", "known_error": "It usually reads low, and it failed its check on changes. For about 35 chalcogenide glasses and films at room temperature, it gave a median of about 0.75 of the measured value, and 0.6 to 1.15 for eight in ten. Most bulk selenides read about 0.7, as did Ge₂Sb₂Te₅, the best-measured film, while one laboratory's films and two Te-rich glasses mostly read high. It followed the changes among bulk Ge–Ga–Se glasses, but among like tellurides it did worse than assuming none. Other temperatures are unchecked, and many such glasses soften or crystallise below 600 K.", "at_300_k_w_per_m_k": 0.132, "along_x_y_and_z_at_300_k_w_per_m_k": [0.128, 0.107, 0.161], "by_temperature_w_per_m_k": {"100 K": 0.121, "150 K": 0.127, "200 K": 0.13, "250 K": 0.131, "300 K": 0.132, "400 K": 0.133, "500 K": 0.133, "600 K": 0.134}}, "dielectric_response": {"method": "Perturbation theory in r²SCAN+rVV10 by our DFT code, on one shifted k-point, with the ions' part from the harmonic modes at Γ. One soft mode can dominate that part in a cell.", "known_error": "These weren't checked against measurements, and defect levels in a quenched cell's gap can inflate them. In 99 chalcogenide cells the electronic constant was a median 6% above that of a method in VASP, and the static one 9%.", "electronic_dielectric_constant": 7.53, "static_dielectric_constant": 14.6, "mean_born_charges_e": {"Ge": 2.44, "Se": -1.0, "Sn": 2.92}}, "run_times": ["r²SCAN+rVV10 relaxation, perturbation theory with a field and Allen–Feldman sums in our DFT code (100 atoms): 1,054 s on 16 vCPUs (AMD EPYC)."]}